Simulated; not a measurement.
{"formula": "K2BaCu(NO2)6", "space_group": "Fmmm", "property": "relaxed structure and formation energy", "method": {"name": "r²SCAN", "program": "dft", "known_error": "On oxides and halides in our tests, it missed measured formation enthalpies by 0.07 eV per atom and volumes by 1% on average. Its competing phases and elements may have used one too. Put on one zero, their energies agreed within 0.13 meV per atom in nine of ten, but about one magnetic run in fifty ended in another state."}, "notes": ["A learned potential took the relaxation's first steps, and DFT finished it. No distortion of lower symmetry was looked for, except any that an order of spins or orbitals brings, so the crystal may be unstable against one.", "The hull is built from a list of measured and predicted phases of these elements, in the same method. Most of those were relaxed by a learned potential and then loosely by DFT, which in a few left the potential's cell as it was.", "In our tests the cohesive energies of 22 transition metals missed by 0.4 eV per atom on average, and a compound carries its elements' errors in proportion.", "A label such as N1 counts that element's sites, in the structure's order.", "Our list of phases has no other structure of this formula, so none was compared.", "r²SCAN can choose the wrong magnetic order, or give one to a crystal that really has none."], "caution": "Some of these results are doubtful; see the notes after them.", "structure": {"cell": {"a": 10.621, "b": 10.666, "c": 11.197}, "sites": [["K", "8f", 0.25, 0.25, 0.25], ["Ba", "4a", 0, 0, 0], ["Cu", "4b", 0, 0, 0.5], ["N", "8g", 0.3095, 0, 0], ["N", "8h", 0, 0.3097, 0], ["N", "8i", 0, 0, 0.294], ["O", "16m", 0, 0.1001, 0.2351], ["O", "16n", 0.2496, 0, 0.0955], ["O", "16o", 0.1007, 0.25, 0]], "relaxed_in": "r²SCAN", "before_relaxation": {"source": "a measured one from the Crystallography Open Database", "space_group": "Fmmm", "cell": {"a": 10.685, "b": 10.728, "c": 11.219}, "sites": [["K", "8f", 0.25, 0.25, 0.25], ["Ba", "4a", 0, 0, 0], ["Cu", "4b", 0, 0, 0.5], ["N", "8g", 0.3092, 0, 0], ["N", "8h", 0, 0.3091, 0], ["N", "8i", 0, 0, 0.294], ["O", "16m", 0, 0.0977, 0.2357], ["O", "16n", 0.2495, 0, 0.094], ["O", "16o", 0.0982, 0.2495, 0]]}}, "values": {"formation_energy_eV_per_atom": -0.84, "energy_above_hull_meV_per_atom": 159, "cohesive_energy_eV_per_atom": 4.04, "band_gap_eV": 0.66, "gap_is_direct": false, "least_direct_gap_eV": 0.68, "density_g_per_cm3": 2.91, "volume_Å3_per_atom": 14.42, "magnetic_order": "ferromagnetic", "kind_of_order_is_decided_in_this_method": false, "net_moment_μB_per_formula_unit": 1.0, "dimensions_of_bonding": 3, "is_polar": false, "nearest_neighbours_Å": {"N–O": 1.24, "Cu–N": 2.02, "Ba–O": 2.84, "K–O": 3.1}, "neighbours": {"K": "12 O (4 at 3.10, 4 at 3.18 and 4 at 3.22 Å) [KO₁₂ icosahedron]", "Ba": "12 O (4 at 2.84, 4 at 2.86 and 4 at 2.87 Å)", "Cu": "6 N (2 at 2.02, 2 at 2.03 and 2 at 2.31 Å) [CuN₆ octahedron, uneven bonds]", "N1 and N2": "2 O at 1.24 Å (118 to 119° apart) and 1 Cu at 2.02 to 2.03 Å", "N3": "2 O at 1.25 Å (117° apart) and 1 Cu at 2.31 Å", "O1, O2 and O3": "1 N at 1.24 to 1.25 Å, 1 Ba at 2.84 to 2.87 Å and 2 K at 3.10 to 3.22 Å"}, "lowest_mixture_of_other_formulas": [{"formula": "K2Ba(NO3)4", "space_group": "I-42m", "share_of_atoms": 0.648, "formation_energy_eV_per_atom": -1.122, "structure_is_from": "OQMD"}, {"formula": "N2", "space_group": "Pa-3", "share_of_atoms": 0.114, "formation_energy_eV_per_atom": -0.016, "structure_is_from": "the Materials Project"}, {"formula": "KNO3", "space_group": "Pnma", "share_of_atoms": 0.114, "formation_energy_eV_per_atom": -1.059, "structure_is_from": "the Materials Project"}, {"formula": "BaCu2O4", "space_group": "Cmmm", "share_of_atoms": 0.08, "formation_energy_eV_per_atom": -1.446, "structure_is_from": "our own calculations"}, {"formula": "CuO", "space_group": "C2/c", "share_of_atoms": 0.045, "formation_energy_eV_per_atom": -0.771, "structure_is_from": "the Materials Project"}], "energy_above_that_mixture_meV_per_atom": 159}, "measured": ["Measured at 295 K: a = 10.685 Å, b = 10.728 Å and c = 11.219 Å (Takagi et al., Acta Crystallographica B 31, 596, 1975; COD 2106599). The relaxed volume is 1.4% smaller. In the measured cell, the relaxed fractional coordinates put every atom within 0.03 Å of its measured place.", "Measured: density 2.871 g/cm³ (orthorhombic, single crystal, measured density).", "Measured: volume 14.61 Å³/atom (diffraction)."], "notes_on_the_results": {"notes": ["Another state ties with parallel spins, which are shown by convention.", "The formation energy is relative to bcc K, bcc Ba, fcc Cu, N₂ molecules and O₂ molecules.", "The relaxed crystal is itself among the listed phases, one from the Materials Project, and the Materials Project or the COD lists a sample in its space group.", "The magnetic order is undecided, since the lowest states are too close to rank with confidence. The spins lie 7.5 Å or more apart and hardly couple, so they would be paramagnetic at all but the lowest temperatures.", "The gap depends on the order: in r²SCAN and on the same k-points, another state, with opposed spins and no net moment, has a gap that is 0.08 eV wider.", "The band gap is indirect, from the zone-boundary point k = (0.5, 0.5, 0.5) to the zone-boundary point k = (1, 0, 0). Both edges of the gap belong to the minority spin. The least direct gap within one spin lies at a point near k = (1, 0, 0.44). Here k is in the reciprocal axes of the conventional cell.", "Without a U, the gap in r²SCAN of a compound with moments on an open d shell can be several times too narrow."]}, "run_times": {"relaxation_and_ground_state": ["r²SCAN single point, 2 runs (22 atoms): 13 s (4×4×4 k-mesh, light settings) and 16 s (3×3×3 k-mesh, spin-polarised) on 4 vCPUs (AMD EPYC).", "r²SCAN single point, 8 runs (spin-polarised): from 14 s (22 atoms, 4×4×4 k-mesh, light settings) to 27 s (44 atoms, 64 k-points) on 16 vCPUs (AMD EPYC), summing to 2.5 min.", "r²SCAN relaxation (22 atoms, 4×4×4 k-mesh, spin-polarised, 5 steps): 18 s on 16 vCPUs (AMD EPYC).", "r²SCAN single point with band energies, 3 runs (22 atoms, 128 k-points, spin-polarised): from 18 s (bands at 15 k-points) to 37 s (bands at 87 k-points) on 16 vCPUs (AMD EPYC), summing to 80 s.", "Together these used 68 vCPU-minutes."]}}